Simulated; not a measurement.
{"material": "amorphous Al₆₁Si₃₉ oxynitride with 22% N", "family": "silicate glasses and oxynitrides", "design": {"base": "Si", "second": "Al", "second_percent": 61, "third": null, "third_percent": 0, "fourth": null, "fourth_percent": 0, "nitrogen": 22}, "nominal_atomic_percent": {"Al": 24.14, "N": 13.29, "O": 47.13, "Si": 15.43}, "method": "The learned potential PET-MAD-S 1.6 cooled 6 melts of about 99 atoms (starting temperature 3800 to 4200 K) at 83 to 93 K/ps, with its pressure corrected to DFT's, to 45% of their starting temperature, and then to 300 K in a few ps. r²SCAN+rVV10 then relaxed each glass's atoms and volume at 0 K. Springs kept the hot anions from pairing. So fast a quench leaves more disorder than a real glass has, and the composition may really crystallise or unmix. VASP then calculated the cells in r²SCAN+rVV10 at one k-point, without spin. A cell counts as relaxed if no force is over 0.15 eV/Å. A learned potential proposes how the ions follow a strain or a field, and directions in which it slides are pinned. That can leave one cell's modulus a fifth too high. The moduli are Voigt's averages, an upper bound. Neighbours are counted within 1.32 times the cation's usual distance to its three nearest anions, and their means are over the cations. The mean bond length averages each kind of bond's median. The formation energy is from the elements' crystals and molecules, whose runs had their own cutoff and k-meshes, with no correction. The electrons' responses are plain r²SCAN's. The spectrum is of independent electrons on a finer mesh, with the empty bands raised by HSE06's shift. Tauc's line is fitted where α is 30,000 to 200,000 per cm, and no gap is given where it ends well below the cells' lowest transitions. The index is at 633 nm, from ε∞ in a finite field, with that spectrum's dispersion.", "check_against_measurements": {"summary": "Against measurements on dense films and bulk glasses of oxides and oxynitrides, this method's mean error, and its root-mean-square error in a change, were: density 1% low and 5% (45 cases); Young's modulus 18% low and 21% (29 cases); index 1% high and 3% (34 cases); dielectric constant κ 3% low and 37% (76 cases); Tauc gap 13% low and 23% (31 cases, and 1 with no value). Over amorphous materials of all sorts, they were 1% high and 2% for 50 bond lengths, and 1% high and 13% for 53 coordination numbers. No formation energy or thermal conductivity was compared.", "properties": {"density": {"bar": "met", "least_change_taken_as_resolved": "12%"}, "Young's modulus": {"bar": "missed, with an error in a change of 21% (23% among films), against a bar of 11% and 64% for predicting no change", "least_change_taken_as_resolved": "26%"}, "refractive index": {"bar": "missed, with an error in a change of 4.1% among films, against a bar of 3.5% and 19% for predicting no change", "least_change_taken_as_resolved": "7%"}, "dielectric constant κ": {"bar": "missed, with an error in a change of 37% (45% among films), against a bar of 15% and 90% for predicting no change", "least_change_taken_as_resolved": "45%"}, "Tauc gap": {"bar": "missed, with an error in a change of 23%, against a bar of 9% and 39% for predicting no change", "least_change_taken_as_resolved": "26%"}, "mean bond length": {"bar": "missed, with an error in a change of 2.7% among films, against a bar of 2% and 22% for predicting no change", "least_change_taken_as_resolved": "4%"}, "mean coordination number": {"bar": "missed, with an error in a change of 13% (15% among films), against a bar of 10% and 69% for predicting no change", "least_change_taken_as_resolved": "17%"}}}, "density_g_per_cm3": {"mean": 2.893, "standard_error": 0.019, "cells": 6}, "youngs_modulus_gpa": {"mean": 137.646, "standard_error": 6.093, "cells": 6}, "refractive_index": {"mean": 1.71, "standard_error": 0.005, "cells": 4}, "static_dielectric_constant": {"mean": 7.75, "standard_error": 0.12, "cells": 4}, "tauc_gap_ev": {"mean": 5.325, "standard_error": 0.057, "cells": 4}, "mean_coordination": {"mean": 4.238, "standard_error": 0.024, "cells": 6}, "mean_bond_length_angstrom": {"mean": 1.767, "standard_error": 0.003, "cells": 6}, "formation_energy_ev_per_atom": {"mean": -2.629, "standard_error": 0.011, "cells": 6}, "reuss_lower_bound_on_youngs_modulus_gpa": 126.026, "neighbours": {"Al": {"N": {"number": 1.063, "median_distance_angstrom": 1.877}, "O": {"number": 3.301, "median_distance_angstrom": 1.814}}, "N": {"Al": {"number": 1.924, "median_distance_angstrom": 1.877}, "Si": {"number": 1.43, "median_distance_angstrom": 1.705}}, "O": {"Al": {"number": 1.686, "median_distance_angstrom": 1.814}, "Si": {"number": 0.925, "median_distance_angstrom": 1.645}}, "Si": {"N": {"number": 1.228, "median_distance_angstrom": 1.705}, "O": {"number": 2.815, "median_distance_angstrom": 1.645}}}, "spectrum": {"note": "Near and below the gap it includes the defect states that so fast a quench leaves.", "photon_energy_ev": [4.3, 4.8, 5.3, 5.8, 6.3, 6.8, 7.3, 7.8, 8.3], "epsilon_2": [0.004, 0.015, 0.046, 0.121, 0.22, 0.391, 0.635, 0.912, 1.246]}, "notes_on_the_results": {"remarks": ["HSE06's highest filled and lowest empty levels at Γ, which may be a defect's, lie 4.34, 4.41, 4.44, 4.46 eV apart in the cells. It puts the six levels on each side of the gap 0.97 eV further apart, on average, than r²SCAN does.", "Tauc's line is fitted to the cells' mean r²SCAN spectrum of independent electrons, raised by that much, where α is 30,000 to 200,000 cm⁻¹. α first reaches 10,000 cm⁻¹ at 5.50 eV and 100,000 cm⁻¹ at 7.20 eV.", "The cells' own indices are 1.714, 1.720, 1.707, 1.699, and those cells' mean density is 2.903 g/cm³."]}, "run_times": ["melt and quench on the learned potential PET-MAD-S 1.6 (with VASP's single points, to correct its pressure), 6 runs (96 to 101 atoms): 5,021 to 6,808 s each on 4 vCPUs (AMD EPYC).", "r²SCAN+rVV10 relaxation in VASP, 6 runs (96 to 101 atoms): 183 to 346 s each on 16 vCPUs (AMD EPYC, Intel Xeon).", "r²SCAN response to a field in VASP, 4 runs (96 to 101 atoms): 416 to 897 s each on 16 vCPUs (AMD EPYC, Intel Xeon).", "r²SCAN+rVV10 force constants in VASP, 4 runs (96 to 101 atoms): 334 to 835 s each on 16 vCPUs (AMD EPYC, Intel Xeon).", "r²SCAN+rVV10 elastic constants in VASP, 6 runs (96 to 101 atoms): 566 to 791 s each on 16 vCPUs (AMD EPYC, Intel Xeon).", "HSE06 levels in VASP, 4 runs (96 to 101 atoms): 95 to 141 s each on 16 vCPUs (AMD EPYC).", "r²SCAN optical spectrum in VASP, 4 runs (96 to 101 atoms): 272 to 691 s each on 16 vCPUs (AMD EPYC, Intel Xeon)."]}